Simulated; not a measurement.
{"formula": "Mg2Pd5Ag", "space_group": "Pbam", "property": "plasma frequency and Fermi velocity", "method": {"name": "r²SCAN", "program": "The DFT code and BoltzTraP2 26.3.1", "known_error": "In our tests on 28 metals, its plasma frequencies missed the measured ones by 13% in the median and were mostly too high, most of all in the magnets Fe and FeSn, at 1.7 and 2.6 times the measured."}, "notes": ["BoltzTraP2 interpolated the bands from 2580 irreducible k-points. The sums over the Fermi surface are at 300 K, without spin–orbit coupling. The plasma frequency is Drude's, unscreened. All electrons are taken to have one mean free path λ, which isn't calculated. Correlations that make electrons heavier are left out."], "structure": {"cell": {"a": 5.581, "b": 11.161, "c": 3.987}, "sites": [["Mg", "4g", 0.2322, 0.1302, 0], ["Pd", "2b", 0, 0, 0.5], ["Pd", "4g", 0.2404, 0.3765, 0], ["Pd", "4h", 0.0157, 0.7499, 0.5], ["Ag", "2d", 0, 0.5, 0.5]], "relaxed_in": "r²SCAN", "starting_structure": "a calculated one from the Alexandria database"}, "values": {"plasma_frequency_eV": 4.75, "rms_fermi_velocity_1e5_m_per_s": 4.71, "resistivity_times_mean_free_path_1e-16_ohm_m2": 12.3, "lowest_plasma_frequency_eV": 4.67, "highest_plasma_frequency_eV": 4.86, "resistivity_times_mean_free_path_along_best_axis_1e-16_ohm_m2": 10.8, "resistivity_times_mean_free_path_along_worst_axis_1e-16_ohm_m2": 13.3}, "ground_state": {"method": "r²SCAN", "program": "dft", "energy_above_hull_meV_per_atom": 20, "magnetic_order": "none"}, "notes_on_the_results": {"notes": ["The plasma frequency is 4.86 eV along b, 4.72 along c and 4.67 along a, with a root mean square of 4.75. On their own k-mesh, these sums have 0.60 states per eV and atom at the Fermi level.", "The resistivity times λ is 10.8 × 10⁻¹⁶ Ω m² along c, 13.1 along b and 13.3 along a, with a harmonic mean of 12.3."]}, "run_times": {"this_property": ["r²SCAN single point with band energies, 13 runs (16 atoms, 180 k-points): from 18 s (bands at 64 k-points) to 2.8 min (bands at 645 k-points) on 16 vCPUs (Intel Xeon), summing to 11 min.", "BoltzTraP2, band interpolation and Boltzmann transport, 5 runs (16 atoms, 10 bands): from 6 s (64 irreducible k-points) to 55 s (2,580 irreducible k-points) on 4 vCPUs (AMD EPYC), summing to 89 s.", "Together these used 3.0 vCPU-hours."]}}